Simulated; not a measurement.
{"formula": "CsRb2Br3", "space_group": "P-3m1", "property": "orbital make-up of the electronic states", "method": {"name": "r²SCAN+rVV10, with Löwdin's projections of the states", "program": "our DFT code", "known_error": "In our tests on 61 crystals, our DFT code and VASP agreed within 0.05 eV on a centre and 1 point on a share nine times in ten, but another choice of orbitals often changes a share by 10 to 60% of itself, and typically moves a centre by 0.1 eV, or by 0.3 for an early metal's d and 0.7 for a metal's p."}, "notes": ["Our DFT code projects the states on free atoms' orbitals, made orthogonal by Löwdin's method, and our own script averages over energy, so counts and shares are approximate.", "A shell's centre is the mean energy of the middle 80% of its filled states, over all its element's atoms, and its marks are the means around their 10% and 90% points. Its count includes its share of the bonds, so a formally empty shell has one too.", "Energies are from the valence-band top, and states are counted down to −17 eV. A shell may have gaps between its marks, so its centre is a mean and needn't be a level. Weight in a distant band can pull a mark far out, and the centre too.", "The shares of the highest filled and the lowest empty state are means over any states that are degenerate with them. Those within 0.3 eV can differ, since a flatter band nearby can outweigh that state.", "The empty d shell of Cs isn't projected on, so the other atoms' shares take in part of that weight.", "These states are calculated without spin–orbit coupling, which would split Br 4p, Cs 5p and Rb 4p.", "The remaining notes are on the crystal's structure and ground state.", "The gap of a halide in r²SCAN+rVV10 is typically 25 to 35% too narrow, by our tests."], "caution": "Some of these results are doubtful; see the notes after them.", "values": {"filled_shells": {"Cs 5p": {"electrons_per_atom": 6.0, "centre_eV": -6.3, "lower_mark_eV": -6.4, "upper_mark_eV": -6.2}, "Rb 4p": {"electrons_per_atom": 6.0, "centre_eV": -8.69, "lower_mark_eV": -8.8, "upper_mark_eV": -8.6}, "Br 4p": {"electrons_per_atom": 5.8, "centre_eV": -0.34, "lower_mark_eV": -0.7, "upper_mark_eV": -0.1}}, "shares_within_0.3_eV_of_the_valence_band_top_percent": {"Br 4p": 97, "the rest": 3}, "shares_within_0.3_eV_of_the_conduction_band_bottom_percent": {"Br 4p": 2, "the rest": 98}, "shares_of_the_highest_filled_state_percent": {"Br 4p": 98, "the rest": 2}, "shares_of_the_lowest_empty_state_percent": {"the rest": 100}}, "structure": {"cell": {"a": 4.917, "c": 12.129}, "sites": [["Cs", "1a", 0, 0, 0], ["Rb", "2d", "1/3", "2/3", 0.3403], ["Br", "1b", 0, 0, 0.5], ["Br", "2d", "1/3", "2/3", 0.8191]], "relaxed_in": "r²SCAN+rVV10", "starting_structure": "a calculated one from the Open Quantum Materials Database"}, "ground_state": {"method": "r²SCAN+rVV10", "program": "our DFT code", "energy_above_hull_meV_per_atom": 19, "magnetic_order": "none"}, "notes_on_the_results": {"notes": ["The highest energy at which Cs 5p holds most of the states is −6.15 eV, and the next band begins 5.20 eV above that. The highest energy at which Rb 4p holds most of the states is −8.60 eV, and the next band begins 2.10 eV above that.", "The rest of the states lies in shells that aren't named, such as most elements' outer s, or in no orbital, as between the atoms. At the conduction-band bottom it is so large that the named shells are a poor description. Most metals' empty p shells aren't projected on, so their neighbours' counts and shares take in part of that weight."]}, "run_times": {"this_property": ["Our DFT code, r²SCAN+rVV10 single point with density of states (6 atoms, 108 k-points, 845-point k-mesh for the density of states): 6 s on 16 vCPUs (AMD EPYC)."]}}